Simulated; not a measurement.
{"formula": "Ca2Pd2Zn", "space_group": "C2/c", "property": "relaxed structure and formation energy", "method": {"name": "r²SCAN", "program": "dft", "known_error": "On alloys and other crystals with few anions or none in our tests, it missed measured formation enthalpies by 0.05 eV per atom and volumes by 1.5% on average. Its competing phases and elements may have used any of our builds. Put on one zero, their energies agreed within 0.13 meV per atom in nine of ten, but about one magnetic run in fifty ended in another state."}, "notes": ["A learned potential took the relaxation's first steps, and DFT finished it. No distortion of lower symmetry was looked for, except any that an order of spins or orbitals brings, so the crystal may be unstable against one.", "The hull is built from a list of measured and predicted phases of these elements, in the same method. Most of those were relaxed by a learned potential and then loosely by DFT, which in a few left the potential's cell as it was.", "In our tests the cohesive energies of 22 transition metals missed by 0.4 eV per atom on average, and a compound carries its elements' errors in proportion.", "The states at the Fermi level are averaged over about 0.1 eV.", "The formation energy is relative to fcc Ca, fcc Pd (ferromagnetic in r²SCAN, unlike the real metal; the moments lower that metal by about 10 meV per Pd atom) and hcp Zn."], "values": {"formation_energy_eV_per_atom": -0.693, "energy_above_hull_meV_per_atom": 9, "cohesive_energy_eV_per_atom": 3.46, "band_gap_eV": 0.0, "states_at_fermi_level_per_eV_per_atom": 0.42, "unenhanced_sommerfeld_coefficient_mJ_per_K2_per_mol_of_atoms": 1.0, "density_g_per_cm3": 5.59, "volume_Å3_per_atom": 21.3, "magnetic_order": "none", "dimensions_of_bonding": 3, "is_polar": false, "nearest_neighbours_Å": {"Pd–Zn": 2.56, "Ca–Pd": 3.0}, "neighbours": {"Ca": "6 Pd at 3.00 to 3.14 Å, 4 Zn (1 at 3.32, 1 at 3.38 and 2 at 3.40 Å) and 5 Ca at 3.59 to 3.68 Å", "Pd": "2 Zn at 2.56 and 2.58 Å, 2 Pd at 2.74 and 2.96 Å and 6 Ca at 3.00 to 3.14 Å", "Zn": "4 Pd (2 at 2.56 and 2 at 2.58 Å) and 8 Ca (2 at 3.32, 2 at 3.38 and 4 at 3.40 Å) [distorted icosahedron]"}, "lowest_mixture_of_other_formulas": [{"formula": "Ca3Pd3Zn", "space_group": "Cmcm", "share_of_atoms": 0.7, "formation_energy_eV_per_atom": -0.69, "structure_is_from": "Alexandria"}, {"formula": "CaPdZn", "space_group": "Pnma", "share_of_atoms": 0.3, "formation_energy_eV_per_atom": -0.642, "structure_is_from": "the Materials Project"}], "energy_above_that_mixture_meV_per_atom": -17}, "structure": {"cell": {"a": 9.914, "b": 5.624, "c": 7.864, "beta": 103.73}, "sites": [["Ca", "8f", 0.1495, 0.1374, 0.1493], ["Pd", "8f", 0.1295, 0.3664, 0.5047], ["Zn", "4e", 0, 0.6297, 0.25]], "relaxed_in": "r²SCAN", "before_relaxation": {"source": "a calculated one from the Alexandria database", "space_group": "C2/c", "cell": {"a": 9.994, "b": 5.621, "c": 8.003, "beta": 104.09}, "sites": [["Ca", "8f", 0.1496, 0.139, 0.1498], ["Pd", "8f", 0.1299, 0.3654, 0.5053], ["Zn", "4e", 0, 0.6325, 0.25]]}}, "notes_on_the_results": {"notes": ["The crystal lies 9 meV per atom above another structure of this formula, one built by analogy with a form of Ca₂MgPd₂, in space group Immm. That structure has a formation energy of −0.701 eV per atom and 21.2 Å³ per atom, and is listed with 5 atoms in its primitive cell. On its own mesh of k-points, that structure's gap is zero in r²SCAN.", "No lower state came from starting with parallel spins."]}, "run_times": {"relaxation_and_ground_state": ["The learned potential PET-MAD, first guess at the structure, which DFT may not use (10 atoms): 18 s on 4 vCPUs (AMD EPYC).", "r²SCAN single point, 2 runs (10 atoms): 14 s (48 k-points, spin-polarised) and 15 s (192 k-points, light settings) on 4 vCPUs (AMD EPYC).", "r²SCAN single point, 3 runs (10 atoms): from 10 s (192 k-points, spin-polarised, light settings) to 11 s (400 k-points) on 16 vCPUs (AMD EPYC), summing to 31 s.", "r²SCAN relaxation, 2 runs (10 atoms, 4 steps): 10 s (200 k-points) and 16 s (400 k-points) on 16 vCPUs (AMD EPYC).", "r²SCAN single point with band energies (10 atoms, 200 k-points, bands at 297 k-points): 20 s on 16 vCPUs (AMD EPYC).", "Together these used 24 vCPU-minutes."]}}